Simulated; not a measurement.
{"formula": "Rb2Fe2Cl7", "space_group": "C2/m", "property": "effective masses", "method": {"name": "r²SCAN+U+rVV10 without spin–orbit coupling or phonons, as the bare bands' conductivity masses, averaged over each edge's carriers at 300 K", "program": "The DFT code and BoltzTraP2 26.3.1"}, "notes": ["A carrier's mass is the harmonic mean over directions.", "The distance to the next band is the least at one k-point, among the states within 0.1 eV of the edge.", "The moments are held in their order, which a real crystal may have lost at 300 K. Another order, even of nearly the same energy, can halve or double a heavy mass.", "Values are capped at 50 mₑ. A heavier mass is only rough, and the interpolation's noise can make it far too light.", "These masses can depend strongly on the U, and with the same U two codes differed by a quarter in one of our tests. Real carriers in such a crystal may hop as small polarons, which are left out.", "The remaining notes are on the crystal's structure and ground state.", "In our tests on five chlorides and bromides, the gap in r²SCAN with a U was up to 1.5 eV too narrow.", "r²SCAN+U+rVV10 can choose the wrong magnetic order, or give one to a crystal that really has none."], "caution": "Some of these results are doubtful; see the notes after them.", "values": {"electron_mass_mₑ": 25, "electron_masses_by_direction_mₑ": {"along a": 8.3, "along b": "over 50", "normal to the ab plane": "over 50"}, "electron_density_of_states_mass_mₑ": 14, "effective_density_of_conduction_states_at_300_K_per_cm3": 1.3e+21, "distance_to_the_next_conduction_band_of_its_spin_eV": 1.09, "hole_mass_mₑ": "over 50", "hole_masses_by_direction_mₑ": {"along a": 18, "along b": "over 50", "normal to the ab plane": "over 50"}, "hole_density_of_states_mass_mₑ": 16, "effective_density_of_valence_states_at_300_K_per_cm3": 1.7e+21, "distance_to_the_next_valence_band_of_its_spin_eV": 1.19}, "structure": {"cell": {"a": 9.656, "b": 11.035, "c": 6.69, "beta": 97.76}, "sites": [["Rb", "4g", 0, 0.253, 0], ["Fe", "4i", 0.2455, 0, 0.4713], ["Cl", "2c", 0, 0, 0.5], ["Cl", "4i", 0.342, 0, 0.7926], ["Cl", "8j", 0.2782, 0.1644, 0.2894]], "relaxed_in": "r²SCAN+U+rVV10 (U = 2.5 eV on Fe)", "starting_structure": "a calculated one from the Alexandria database"}, "ground_state": {"method": "r²SCAN+U+rVV10", "program": "dft", "energy_above_hull_meV_per_atom": 104, "magnetic_order": "antiferromagnetic", "kind_of_order_is_decided_in_this_method": false}, "notes_on_the_results": {"notes": ["Electrons: 8.32 mₑ along a, 510 along b and 7700 normal to the ab plane, with a harmonic mean of 24.5. Their density-of-states mass, with all bands and valleys, is 13.9 mₑ. At the edge's own wavevector, the next band of its spin lies 1.18 eV higher. Among the states within 0.1 eV of the edge, that vertical distance falls to about 1.09 eV.", "Holes: 18.2 mₑ along a, 730 along b and 11000 normal to the ab plane, with a harmonic mean of 53. Their density-of-states mass, with all bands and valleys, is 16.3 mₑ. At the edge's own wavevector, the next band of its spin lies 1.40 eV lower. Among the states within 0.1 eV of the edge, that vertical distance falls to about 1.19 eV.", "The magnetic cell is twice as large as the crystal's primitive cell. That folds the bands, so the next band can be the same one, brought from another wavevector.", "The remaining notes are on the crystal's structure and ground state.", "The crystal's relaxation moved far from the starting structure.", "The magnetic order is undecided, since the lowest states are too close to rank with confidence."], "on_the_method": {"known_error": "We have no test on magnets or on bands as narrow as its electrons' and holes', whose masses depend strongly on the functional and the U, and whose real carriers often hop as small polarons."}}, "run_times": {"this_property": ["r²SCAN+U+rVV10 single point with band energies, 5 runs (22 atoms, 64 k-points, spin-polarised): from 31 s (bands at 2 k-points) to 2.9 min (bands at 320 k-points) on 16 vCPUs (Intel Xeon), summing to 8.4 min.", "BoltzTraP2, band interpolation and Boltzmann transport (22 atoms, 4 bands, 57 irreducible k-points): 2 s on 4 vCPUs (Intel Xeon).", "Together these used 2.2 vCPU-hours."]}}